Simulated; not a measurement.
{"formula": "Rh2Ir3Pt2", "space_group": "Cmmm", "property": "Mössbauer parameters", "of": {"nucleus": "193Ir"}, "method": {"name": "r²SCAN", "program": "dft", "known_error": "These runs use's own PAW data, which differ from the ground state's."}, "notes": ["Spin–orbit coupling is left out, which can move the gradients at and beside Ir and Pt. In our tests it moved some heavy elements' by next to nothing, and Bi's in Bi₂Se₃ by over half.", "Where the asymmetry is near 1, the signs and Vzz's axis say little."], "values": {"sites": {"Ir1": {"isomer_shift_mm_per_s": 0.23, "quadrupole_splitting_mm_per_s": 0.78, "Vzz_1e21_V_per_m2": 4.82, "asymmetry": 0.53, "Vzz_axis": "along b (towards a neighbouring Rh)"}, "Ir2": {"isomer_shift_mm_per_s": 0.25, "quadrupole_splitting_mm_per_s": 0.29, "Vzz_1e21_V_per_m2": 1.65, "asymmetry": 0.89, "Vzz_axis": "along b (along its bonds to Ir and Pt)"}}, "mean_isomer_shift_mm_per_s": 0.24}, "structure": {"cell": {"a": 3.867, "b": 19.635, "c": 2.707}, "sites": [["Rh", "4i", 0, 0.1354, 0], ["Ir", "2a", 0, 0, 0], ["Ir", "4j", 0, 0.432, 0.5], ["Pt", "4j", 0, 0.2948, 0.5]], "relaxed_in": "r²SCAN", "starting_structure": "a calculated one from the Alexandria database"}, "ground_state": {"method": "r²SCAN", "program": "dft", "energy_above_hull_meV_per_atom": 70, "magnetic_order": "none"}, "notes_on_the_results": {"notes": ["The parameters are for atoms at rest. Velocities are for the γ ray of 73 keV. The splitting has the sign of eQVzz, for the ground level's tabulated quadrupole moment Q of +751 mb (Stone, IAEA, INDC(NDS)-0833, 2021). A site's number counts its element's sites in the structure's order.", "By Löwdin's projections in the DFT code, Ir1's d orbitals hold 7.81 electrons, and dxy + dx²−y² − (dxz + dyz)/2 − dz² is +0.05, with z along the axis of Vzz; Ir2's d orbitals hold 7.84 electrons, and dxy + dx²−y² − (dxz + dyz)/2 − dz² is +0.04, with z along the axis of Vzz. These counts move charge from anions to cations, so they compare only between sites with like neighbours, and to about 0.03 electron. A positive imbalance makes Vzz more positive, but uneven p orbitals, which aren't counted, often outweigh it.", "The isomer shift is against Ir metal, from the density at the nucleus by a straight line that is fitted to the measured shifts of 7 sites. So few sites make the known error itself unsure, and five of them are complex ions, which we calculated in salts of our own choice."]}, "run_times": {"this_property": ["r²SCAN single point with electric field gradients (7 atoms, 3,780 k-points): 52 s on 4 vCPUs (Intel Xeon).", "r²SCAN single point with electric field gradients on a coarser k-mesh as a check (7 atoms, 2,052 k-points): 87 s on 4 vCPUs (Intel Xeon).", "r²SCAN single point (7 atoms, 880 k-points): 34 s on 4 vCPUs (Intel Xeon).", "Together these used 12 vCPU-minutes."]}}